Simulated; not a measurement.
{"formula": "Fe3Sb", "space_group": "Fm-3m", "property": "Mössbauer parameters", "of": {"nucleus": "121Sb"}, "method": {"name": "r²SCAN", "program": "dft", "known_error": "In our tests its isomer shifts missed 16 measured ones by 0.5 mm/s on average, and its quadrupole couplings missed 83 measured ones of various elements, three of them Sb's, by 10% in the median."}, "notes": ["The parameters are for atoms at rest. Velocities are for the γ ray of 37.13 keV.", "The hyperfine field rests on the calculated magnetic order, leaves out its orbital and dipolar parts, and isn't given as a value. At Sb in Pd₂MnSb it was 15% too large (Phys. Rev. C 13, OSTI 7362589).", "The isomer shift is against InSb, from the density at the nucleus by a straight line that is fitted to the measured shifts of 16 sites. In our tests that line put InSb itself at +0.47 mm/s, and not at zero. How well it ranks similar crystals hasn't been tested.", "The values leave out spin–orbit coupling.", "The remaining notes are on the crystal's structure and ground state.", "r²SCAN puts the magnetic metals Cr, Fe and Co too low in energy beside many of their compounds, so one that has been made can seem unstable, most of all where that element is among its competing phases.", "r²SCAN can give a metal moments that are too large, or that the real one lacks, and can choose the wrong order."], "caution": "The crystal's structure or ground state is in some doubt; see the notes after the results.", "values": {"sites": {"Sb": {"isomer_shift_mm_per_s": 3.56, "quadrupole_coupling_mm_per_s": 0, "contact_hyperfine_field_T": null}}}, "structure": {"cell": {"a": 6.005}, "sites": [["Fe", "4a", 0, 0, 0], ["Fe", "8c", 0.25, 0.25, 0.25], ["Sb", "4b", 0.5, 0.5, 0.5]], "relaxed_in": "r²SCAN", "starting_structure": "a calculated one from the Open Quantum Materials Database"}, "ground_state": {"method": "r²SCAN", "program": "dft", "energy_above_hull_meV_per_atom": 150, "magnetic_order": "ferromagnetic"}, "notes_on_the_results": {"notes": ["At Sb the calculation gives a contact hyperfine field of +56.4 T, counted as positive along the crystal's net spin moment.", "By Löwdin's projections, Sb's valence shell holds 1.54 s and 3.87 p electrons. These counts move charge from anions to cations, so they compare only between sites with like neighbours, and to about 0.03 electron. In a few test crystals an s electron was worth about −19 mm/s of shift, and a p electron +1.", "The remaining notes are on the crystal's structure and ground state.", "Another structure of this formula, one from the Materials Project in space group P6_3/mmc, lies 77 meV per atom below the crystal."]}, "run_times": {"this_property": ["r²SCAN single point with electric field gradients (4 atoms, 26×26×26 k-mesh, spin-polarised): 31 s on 16 vCPUs (AMD EPYC).", "r²SCAN single point with electric field gradients (4 atoms, 19×19×19 k-mesh, spin-polarised): 53 s on 4 vCPUs (AMD EPYC).", "r²SCAN single point (4 atoms, 16×16×16 k-mesh, spin-polarised): 39 s on 4 vCPUs (AMD EPYC).", "Together these used 14 vCPU-minutes."]}}